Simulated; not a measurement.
{"formula": "CoRh4Zn2Sn", "space_group": "P4/mmm", "property": "Mössbauer parameters", "of": {"nucleus": "119Sn"}, "method": {"name": "r²SCAN", "program": "dft", "known_error": "In our tests its isomer shifts missed 27 measured ones by 0.12 mm/s on average, and its splittings were typically a quarter off, and too large for tin(II)."}, "notes": ["The parameters are for atoms at rest. Velocities are for the γ ray of 23.87 keV. The splitting has the sign of eQVzz, for the excited level's tabulated quadrupole moment Q of −132 mb (Stone, IAEA, INDC(NDS)-0833, 2021).", "The hyperfine field rests on the calculated magnetic order, leaves out its orbital and dipolar parts, and isn't given as a value. At Sb in Pd₂MnSb it was 15% too large (Phys. Rev. C 13, OSTI 7362589).", "The isomer shift is against CaSnO₃ or SnO₂, from the density at the nucleus by a straight line that is fitted to the measured shifts of 27 sites. How well it ranks similar crystals hasn't been tested.", "Spin–orbit coupling is left out, which can move the gradients at and beside Sn. In our tests it moved some heavy elements' by next to nothing, and Bi's in Bi₂Se₃ by over half.", "The gradients are those of the magnetic state, whose order, uneven filling of the orbitals or slight distortion can give a site a gradient or an asymmetry that the structure's symmetry forbids.", "The remaining notes are on the crystal's structure and ground state.", "r²SCAN puts the magnetic metals Cr, Fe and Co too low in energy beside many of their compounds, so one that has been made can seem unstable, most of all where that element is among its competing phases.", "r²SCAN can give a metal moments that are too large, or that the real one lacks, and can choose the wrong order."], "values": {"sites": {"Sn": {"isomer_shift_mm_per_s": 1.27, "quadrupole_splitting_mm_per_s": -0.05, "Vzz_1e21_V_per_m2": 0.64, "asymmetry": 0, "Vzz_axis": "along c", "contact_hyperfine_field_T": null}}}, "structure": {"cell": {"a": 4.305, "c": 6.042}, "sites": [["Co", "1a", 0, 0, 0], ["Rh", "4i", 0, 0.5, 0.2421], ["Zn", "1b", 0, 0, 0.5], ["Zn", "1c", 0.5, 0.5, 0], ["Sn", "1d", 0.5, 0.5, 0.5]], "relaxed_in": "r²SCAN", "starting_structure": "a calculated one from the Open Quantum Materials Database"}, "ground_state": {"method": "r²SCAN", "program": "dft", "energy_above_hull_meV_per_atom": 53, "magnetic_order": "ferromagnetic"}, "notes_on_the_results": {"notes": ["At Sn the calculation gives a contact hyperfine field of +0.3 T, counted as positive along the crystal's net spin moment.", "By Löwdin's projections, Sn's valence shell holds 1.34 s and 2.95 p electrons, of which the p orbital along the axis of Vzz holds 0.96 electrons, and the two across it 0.99 each on average. These counts move charge from anions to cations, so they compare only between sites with like neighbours, and to about 0.03 electron. In our tests an imbalance of under 0.2 electron followed the gradient poorly. In a few test crystals an s electron was worth about +3.6 mm/s of shift, and a p electron −0.4."]}, "run_times": {"this_property": ["r²SCAN single point with electric field gradients, 2 runs (8 atoms, spin-polarised): 26 s (1,694 k-points) and 96 s (3,528 k-points) on 16 vCPUs (Intel Xeon).", "r²SCAN single point (8 atoms, 784 k-points, spin-polarised): 2.6 min on 4 vCPUs (Intel Xeon).", "Together these used 43 vCPU-minutes."]}}